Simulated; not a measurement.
{"formula": "Zn4TeSe3", "space_group": "R3m", "property": "point defect", "of": {"defect": "Se on Te's site"}, "method": {"name": "r²SCAN+rVV10 supercell at one k-point, searched from several starting structures in PBEsol, corrected for its size, and set against HSE06's band edges", "program": "VASP 6.6.1, with our DFT code for the band edges and the permittivity, and pydefect 0.10.1 for the correction", "known_error": "This sort of defect wasn't checked systematically, but donors' levels deeper than 0.1 eV were 0.4 eV from measured ones on average, and anion vacancies' 0.6 eV; formation energies were 0.5 eV off for Schottky and Frenkel pairs, nearly all in halides, and a like calculation of neutral oxygen vacancies was 0.8 eV off."}, "notes": ["Charges from +2 to −2 were calculated, in a supercell of 56 atoms whose images lie 10.8 Å apart. There, at one mean-value k-point, away from Γ, VASP relaxed 13 defect structures with PBEsol, and then, with r²SCAN+rVV10, the best at each charge that the defect held. A relaxation stops, often at its first step in the second functional, once it is predicted to gain under 4 meV more in the first or 8 meV in the second, and that gain is counted. One that runs out of steps may have up to 50 meV left. The size correction (after Kumagai and Oba) uses a static permittivity of 9.6 to 9.8 by axis.", "The remaining notes are on the crystal's structure and ground state.", "Without spin–orbit coupling, a narrow gap in r²SCAN+rVV10 of a compound of Sb, Te, Hg or Tl can be too wide as well as too narrow.", "With spin–orbit coupling a gap in r²SCAN+rVV10 is usually too narrow, so it needn't be nearer the real one than the gap without."], "caution": "Some of these results are doubtful; see the notes after them.", "structure": {"cell": {"a": 4.07, "c": 39.843}, "sites": [["Zn", "3a", 0, 0, 0], ["Zn", "3a", 0, 0, 0.2418], ["Zn", "3a", 0, 0, 0.4943], ["Zn", "3a", 0, 0, 0.7469], ["Te", "3a", 0, 0, 0.3077], ["Se", "3a", 0, 0, 0.061], ["Se", "3a", 0, 0, 0.5557], ["Se", "3a", 0, 0, 0.8083]], "relaxed_in": "r²SCAN+rVV10", "starting_structure": "a calculated one from the Alexandria database"}, "values": {"host_band_gap_eV": 1.52, "stable_charges": [0], "transition_levels": [], "formation_energy_with_fermi_level_at_valence_band_top_eV": {"+1": 0.39, "0": -0.19}, "formation_energy_with_fermi_level_in_mid_gap_eV": -0.19, "growth_for_these_energies": {"favours_the_defect": "most", "chemical_potentials_from_elements_at_0_K_eV": {"Se": -1.66, "Te": -1.07}, "in_equilibrium_with": ["the phases into which the crystal would decompose, in its place", "solid ZnSe from the Materials Project"]}}, "ground_state": {"method": "r²SCAN+rVV10", "program": "our DFT code", "energy_above_hull_meV_per_atom": 23, "magnetic_order": "none"}, "notes_on_the_results": {"notes": ["Its formation energy is below zero at every Fermi level, so either the crystal takes up this defect in bulk, or a competing phase that would limit it isn't listed.", "Aligned by the mean electrostatic potential, HSE06's valence-band top lies 0.25 eV below r²SCAN+rVV10's, and its conduction-band bottom 0.27 eV above r²SCAN+rVV10's, whose gap is 1.00 eV with the supercell's settings. These values leave out spin–orbit coupling, which narrows the ground state's gap by 0.27 eV. Unless it is said below, a deep level stays put while those edges move, so its depth changes by that edge's shift.", "The defect is neutral at every Fermi level, with no level in the gap.", "At a charge of 0, it has 4 Zn at 2.42 to 2.50 Å, where Te had 4 Zn at 2.56 to 2.63 Å.", "These energies put the crystal 23 meV per atom above its competing phases of other formulas, which is within the functional's error, so it is taken as level with them, which narrows the chemical potentials' range or fixes them.", "With the Fermi level at the valence-band top, the formation energy is 1.54 eV at a charge of +2. By these runs that charge is never stable, and in a larger cell the defect may not keep it.", "At a charge of +1, where it isn't stable, the last carriers may be the band's own, which only so small a cell holds near the defect. An electron that might trap itself beside it wasn't sought. Only the nearest neighbours are listed, so longer bonds may be left out."]}, "run_times": {"this_property": ["Our DFT code, r²SCAN single point, 2 runs (8 atoms): 8 s (64 k-points) and 9 s (256 k-points) on 4 vCPUs.", "Our DFT code, r²SCAN single point with band energies, 3 runs (8 atoms): from 7 s (64 k-points, bands at 3 k-points) to 22 s (64 k-points, bands at 48 k-points) on 4 vCPUs, summing to 36 s.", "Our DFT code, HSE06 single point (8 atoms, 100 k-points): 50 s on 16 vCPUs (AMD EPYC).", "Our DFT code, r²SCAN DFPT Γ-point phonons, permittivity and Born charges with their ground state (8 atoms, 128 k-points, 432-point k-mesh for the density and further k-points of its own for the field's response): 63 s on 16 vCPUs (AMD EPYC).", "pydefect, finite-size charge corrections, 14 runs: 2 to 3 s each on 4 vCPUs (AMD EPYC), summing to 38 s.", "Its runs, timed or not, include those on the perfect crystal, and any on an element, but not those behind its hull of competing phases."]}}